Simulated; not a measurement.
{"formula": "In3Ga", "space_group": "Imm2", "property": "electric field gradients and quadrupole couplings", "method": {"name": "r²SCAN", "program": "dft", "known_error": "In our tests on 74 crystals, 83 quadrupole couplings of various elements lay typically 10% from the measured ones, and within 25% four times in five, though small ones can be far off."}, "notes": ["The gradients are for atoms at rest. Vzz is the tensor's principal value of largest size. A coupling is the size of eQVzz/h, for the isotope's tabulated quadrupole moment Q (Stone, IAEA, INDC(NDS)-0833, 2021). A site's number counts its element's sites in the structure's order.", "Spin–orbit coupling is left out, which can move the gradients at and beside In. In our tests it moved some heavy elements' by next to nothing, and Bi's in Bi₂Se₃ by over half."], "caution": "Some of these results are doubtful; see the notes after them.", "structure": {"cell": {"a": 3.385, "b": 10.252, "c": 5.684}, "sites": [["In", "2a", 0, 0, 0], ["In", "4d", 0, 0.2222, 0.3934], ["Ga", "2b", 0, 0.5, 0.0676]], "relaxed_in": "r²SCAN", "starting_structure": "a calculated one from the Alexandria database"}, "values": {"sites": {"In1": {"Vzz_1e21_V_per_m2": -2.39, "asymmetry": 0.19, "isotope": "115In", "quadrupole_coupling_size_MHz": 44.6, "highest_NQR_line_MHz": 7.41}, "In2": {"Vzz_1e21_V_per_m2": -1.81, "asymmetry": 0.13, "isotope": "115In", "quadrupole_coupling_size_MHz": 33.7, "highest_NQR_line_MHz": 5.61}, "Ga": {"Vzz_1e21_V_per_m2": -0.86, "asymmetry": 0.45, "Vzz_axis": "along b", "isotope": "69Ga", "quadrupole_coupling_size_MHz": 3.57, "highest_NQR_line_MHz": 1.84}}}, "ground_state": {"method": "r²SCAN", "program": "dft", "energy_above_hull_meV_per_atom": 72, "magnetic_order": "none"}, "notes_on_the_results": {"notes": ["At Ga, a coarser mesh of k-points changes the gradient by 7%.", "By Löwdin's projections, Ga's p orbital along the axis of Vzz holds 0.62 electrons, and the two across it 0.59 each on average. These counts move charge from anions to cations, so they compare only between sites with like neighbours, and to about 0.03 electron. In our tests an imbalance of under 0.2 electron followed the gradient poorly.", "At In1 and In2, a coarser mesh of k-points may change the gradient by up to a quarter, or by 0.04 × 10²¹ V/m² where it is small.", "The remaining notes are on the crystal's structure and ground state.", "Started from a learned potential's guess instead, DFT relaxes the crystal into another form, with space group Immm and 25.15 Å³ per atom, which is 11 meV per atom lower.", "Another structure of this formula, one built by analogy with a form of TlIn₃, in space group P4/mmm, lies 11 meV per atom below the crystal."]}, "run_times": {"this_property": ["r²SCAN single point with electric field gradients, 2 runs (4 atoms): 18 s (3,840 k-points) and 45 s (10,368 k-points) on 16 vCPUs (Intel Xeon).", "r²SCAN single point (4 atoms, 2,304 k-points): 54 s on 4 vCPUs (Intel Xeon).", "Together these used 20 vCPU-minutes."]}}